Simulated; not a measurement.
{"formula": "K2MgSnO4", "space_group": "I-4", "property": "spin–orbit splittings at the band edges", "method": {"name": "r²SCAN with spin–orbit coupling", "program": "dft", "known_error": "In our tests on 11 semiconductors with no atom heavier than tellurium, r²SCAN's split-off energies were typically 5% under the measured ones (in Carrier and Wei, arXiv:cond-mat/0403409), while its gaps are usually too narrow, and its spin splittings have had only one test against measurement (Sakano et al., arXiv:1205.3005)."}, "notes": ["The bands, and so the gap, were made self-consistent with spin–orbit coupling, with no atom moved.", "Coordinates of k are in the reciprocal axes of the conventional cell.", "The remaining notes are on the crystal's structure and ground state.", "The gap in r²SCAN is typically 20 to 30% too narrow, by our tests."], "values": {"r²SCAN_gap_without_the_coupling_eV": 3.4, "r²SCAN_gap_with_the_coupling_eV": 3.4, "valence_top_at": "near k = (0.21, 0.14, 0.01)", "conduction_bottom_at": "Γ", "valence_spin_splitting_meV": 5, "conduction_spin_splitting_meV": 0, "conduction_spin_splitting_coefficient_α_eV_Å": "under 0.05"}, "structure": {"cell": {"a": 5.841, "c": 7.895}, "sites": [["K", "2a", 0, 0, 0], ["K", "2c", 0, 0.5, 0.25], ["Mg", "2b", 0, 0, 0.5], ["Sn", "2d", 0, 0.5, 0.75], ["O", "8g", 0.1465, 0.2542, 0.6204]], "relaxed_in": "r²SCAN", "starting_structure": "a calculated one, made by putting other elements into a structure from the Materials Project or the Crystallography Open Database and relaxing it with the learned potential PET-OMat"}, "ground_state": {"method": "r²SCAN", "program": "dft", "energy_above_hull_meV_per_atom": 48, "magnetic_order": "none"}, "notes_on_the_results": {"notes": ["Without the coupling, neither edge is a threefold level that lies clear of the other bands, so no split-off energy is given.", "Spins at the valence edge: the band's two branches lie 4.7 meV apart. The edge is a valley away from the k-points at which time reversal makes them meet, so it has no linear coefficient. Of such points the band comes nearest to the edge at Γ, 21 meV lower, near which its branches part by 2αk, with α of 0.07 eV Å across [0 0 1] and next to nothing along it.", "Spins at the conduction edge: the band's two branches lie within 1 meV of each other. Near Γ they have no splitting that is linear in k, or one with a coefficient under 0.05 eV Å.", "The remaining notes are on the crystal's structure and ground state.", "The crystal's relaxation began in space group C2 with 8 atoms in the primitive cell, and ended within 0.03 Å of the higher symmetry of space group I-4."]}, "run_times": {"this_property": ["r²SCAN+SOC single point with band energies (8 atoms, 4×4×4 k-mesh, with a search for the band edges over many further k-points): 24 s on 16 vCPUs (Intel Xeon)."]}}